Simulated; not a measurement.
{"formula": "Ca2RuN2", "space_group": "C2/m", "property": "magnetic ground state among collinear orders", "method": {"name": "r²SCAN", "program": "dft", "known_error": "On metals with no moment on V to Ni or in an f shell in our tests, it told rightly whether a magnet has a net moment or is an antiferromagnet in 4 of 7, gave moments to 7 of 18 that have no magnetic order, and made weak magnets' moments several times too large. Its competing phases and elements may have used any of our builds. Put on one zero, their energies agreed within 0.13 meV per atom in nine of ten, but about one magnetic run in fifty ended in another state."}, "notes": ["The moments are spins alone, and a site's is that within a sphere whose radius is about 0.4 of its atom's shortest bond.", "A label such as N1 counts that element's sites, in the structure's order.", "r²SCAN can give a metal moments that are too large, or that the real one lacks, and can choose the wrong order."], "caution": "Some of these results are doubtful; see the notes after them.", "values": {"magnetic_order": "antiferromagnetic", "kind_of_order_is_decided_in_this_method": true, "net_moment_μB_per_formula_unit": 0.0, "site_moments_μB": {"Ru": [0.68, -0.68], "N1": [0.16, -0.16], "N2": [0.18, -0.18]}, "list_of_orders": [{"order": "the ground state's order (spins opposed in none of the Ru–Ru pairs at 2.60 Å, all at 4.39 Å, all at 5.01 Å and none at 6.61 Å)", "energy_meV_per_magnetic_atom": -14.7}, {"order": "spins opposed in none of the Ru–Ru pairs at 2.60 Å, half at 4.39 Å, half at 5.01 Å and none at 6.61 Å", "energy_meV_per_magnetic_atom": -10.3}, {"order": "spins opposed in none of the Ru–Ru pairs at 2.60 Å, half at 4.39 Å, half at 5.01 Å and all at 6.61 Å", "energy_meV_per_magnetic_atom": -2.7}, {"order": "spins opposed in none of the Ru–Ru pairs at 2.60 Å, all at 4.39 Å, none at 5.01 Å and all at 6.61 Å", "energy_meV_per_magnetic_atom": -0.8}, {"order": "parallel spins (0.5 μB on Ru)", "energy_meV_per_magnetic_atom": 0}, {"order": "spins opposed in all of the Ru–Ru pairs at 2.60 Å, all at 4.39 Å, none at 5.01 Å and all at 6.61 Å (0.4 μB on Ru)", "energy_meV_per_magnetic_atom": 22}]}, "structure": {"cell": {"a": 10.937, "b": 4.949, "c": 6.662, "beta": 118.84}, "sites": [["Ca", "4i", 0.0299, 0, 0.2677], ["Ca", "4i", 0.3211, 0, 0.8886], ["Ru", "4i", 0.3657, 0, 0.3752], ["N", "4i", 0.1833, 0, 0.1114], ["N", "4i", 0.4882, 0, 0.7175]], "relaxed_in": "r²SCAN", "starting_structure": "a calculated one from the Alexandria database"}, "ground_state": {"method": "r²SCAN", "program": "dft", "energy_above_hull_meV_per_atom": 84}, "notes_on_the_results": {"notes": ["By their coarse meshes of k-points, the list's energies can be several meV off.", "Spins are parallel out to 2.59 Å, and opposed in all of the Ru–Ru pairs at 4.40 Å and in none at 4.95 Å. The spins form alternating (1 0 −1) layers, 3.3 Å apart.", "This is the lowest state found from 13 collinear starts. The list's distances and energies, per Ru, are from rougher runs with fewer k-points, on the structure relaxed from parallel spins. With the two compared states relaxed and with the full k-points, this state lies 18.7 meV per Ru below parallel spins. The list leaves out further states, from +17.4 up.", "The ground state leaves out spin–orbit coupling, which is strong on Ru, and can change or remove the moments, and with them the order and any gap."]}}